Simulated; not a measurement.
{"formula": "NiMnI4", "space_group": "R-3m", "property": "band gap", "method": {"name": "HSE06, without phonons or spin–orbit coupling, but for the values that name the coupling", "program": "dft", "known_error": "In our tests on 44 magnetic insulators of 3d metals, HSE06 missed the measured gap, mostly an edge of absorption, by 0.7 eV on average, and was usually too wide."}, "notes": ["The least direct gap is taken within one spin.", "HSE06's band edges were sought on its k-mesh, at points where the ground state's bands lie at or near their edges, and where its own levels pointed to a narrower gap. So a place that symmetry doesn't fix is usually taken from those bands, and is only rough.", "That is with the moments along c, and is only an estimate, since a magnet's band edges may be other states in the two methods.", "Coordinates of k are in the reciprocal axes of the conventional cell.", "The remaining notes are on the crystal's structure and ground state.", "r²SCAN+U+rVV10 can choose the wrong magnetic order, or give one to a crystal that really has none."], "values": {"band_gap_eV": 2.23, "gap_type": "indirect", "valence_top_at": "zone-boundary point k = (0, 0, 1.5)", "conduction_bottom_at": "near k = (0.24, 0.24, 0)", "least_direct_gap_eV": 2.4, "least_direct_gap_at": "near k = (0, 0.18, 1.09)", "band_gap_with_spin_orbit_eV": 1.92, "sizes_of_the_largest_moments_within_atomic_spheres_μB": {"Mn": 4.61, "Ni": 1.56, "I": 0.15}}, "structure": {"cell": {"a": 4.037, "c": 40.58}, "sites": [["Ni", "3a", 0, 0, 0], ["Mn", "3b", 0, 0, 0.5], ["I", "6c", 0, 0, 0.2088], ["I", "6c", 0, 0, 0.3709]], "relaxed_in": "r²SCAN+U+rVV10 (U = 2.4 eV on Ni and 1.7 eV on Mn)", "starting_structure": "a calculated one, made by putting other elements into a structure from the Materials Project or the Crystallography Open Database and relaxing it with the learned potential PET-OMat"}, "ground_state": {"method": "r²SCAN+U+rVV10", "program": "dft", "energy_above_hull_meV_per_atom": 9, "band_gap_eV": 1.5, "band_gap_with_spin_orbit_eV": 1.19, "magnetic_order": "ferrimagnetic"}, "notes_on_the_results": {"notes": ["Both edges belong to the majority spin.", "The gap with spin–orbit coupling is HSE06's, less the 0.31 eV that the coupling takes from the gap in r²SCAN+U+rVV10 on this structure."]}, "run_times": {"this_property": ["HSE06 single point with band energies (6 atoms, 49 k-points, bands at 6 k-points, spin-polarised): 34 s on 16 vCPUs (Intel Xeon)."]}}